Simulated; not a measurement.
{"formula": "Ag2Sc2ZrS6", "space_group": "P-31m", "property": "refractive index and optical absorption", "method": {"name": "r²SCAN by independent particles, moved to HSE06's gap, without excitons, local fields, phonons or spin–orbit coupling", "program": "dft", "known_error": "In our tests on 54 crystals with direct gaps over 1.2 eV, it missed the refractive index measured below the gap by 3% on average, while Abbe numbers were about a quarter too high, and absorption near the edge was often only half the measured."}, "notes": ["The onsets share the error of HSE06's gap. In our tests on nine compounds of Cu with an early transition metal, HSE06 was usually too wide, by 0.3 eV on average, and in two such oxides of Ag it was within 0.25.", "Coordinates of k are in the reciprocal axes of the conventional cell.", "The remaining notes are on the crystal's structure and ground state.", "r²SCAN puts Cu's and Ag's filled d levels too high, so such a compound's gap is typically 0.6 to 1.1 eV too narrow, and can close."], "values": {"refractive_index_at_long_wavelengths": 2.87, "electronic_permittivity": 8.26, "refractive_index_at_589_nm": 3.6, "refractive_index_at_589_nm_by_polarisation": {"across c": 3.51, "along c": 3.76}, "birefringence_at_long_wavelengths": 0.018, "birefringence_at_589_nm": 0.255, "abbe_number": null, "onset_of_direct_absorption_at_1_per_μm_eV": 2.14, "onset_above_band_gap_eV": 0.41, "onset_of_direct_absorption_at_10_per_μm_eV": 2.23, "direct_absorption_at_589_nm_per_μm": 0, "efficiency_of_an_ideal_solar_cell_0.5_μm_thick_by_direct_absorption_percent": 15.3}, "structure": {"cell": {"a": 6.403, "c": 6.392}, "sites": [["Ag", "2c", "1/3", "2/3", 0], ["Sc", "2d", "1/3", "2/3", 0.5], ["Zr", "1b", 0, 0, 0.5], ["S", "6k", 0.3311, 0, 0.2726]], "relaxed_in": "r²SCAN", "starting_structure": "a calculated one from the Alexandria database"}, "ground_state": {"method": "r²SCAN", "program": "dft", "energy_above_hull_meV_per_atom": 19, "magnetic_order": "none"}, "notes_on_the_results": {"notes": ["Every transition is moved up by 0.64 eV, which makes the least direct gap 2.13 eV, as in HSE06. The band gap in HSE06 is 1.72 eV, and without phonons nothing is absorbed between the two.", "The transition across r²SCAN's least direct gap, at a point near k = (0.4, 0.19, 0.2), is weak: its Kane energy 2|p|²/m is 0.07 eV, as a mean over polarisations (0.01 across c and 0.20 along c). The first transition at that point whose mean Kane energy is 1 eV or more lies 1.38 eV higher.", "The polarisations' onsets lie close together: their spread, from where one reaches 1 per μm to where all do, is 0.02 eV.", "Up to 9 eV, the mean ε₂, smoothed, has peaks of 8.4 at 2.9 eV and 9.2 at 5.7 eV.", "The mean index rises by 0.3859 from 656 to 486 nm, for an Abbe number of 6.8, which doesn't count, since the crystal absorbs at or near those wavelengths.", "Sunlight (AM1.5G) offers 21.8 mA/cm² above the band gap of 1.72 eV, of which a film 500 nm thick on a mirror, with no reflection at its front, absorbs 11.8 by direct transitions. With only the radiative loss of a perfect absorber with that gap, a film's efficiency would be 15.3%. With so indirect a gap a real film also absorbs with a phonon's help, as silicon does, and could be far more efficient."]}, "run_times": {"this_property": ["HSE06 single point with band energies (11 atoms, 81 k-points, bands at 5 k-points): 29 s on 16 vCPUs (AMD EPYC).", "r²SCAN single point with independent-particle optics, 2 runs (11 atoms, 81 k-points): 13 s (1 k-point for the optics, 31 empty bands) and 3.4 min (59 empty bands) on 4 vCPUs (AMD EPYC).", "Together these used 22 vCPU-minutes."]}}